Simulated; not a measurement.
{"formula": "Sb2S3", "space_group": "Pnma", "property": "self-trapping of a carrier as a small polaron", "of": {"carrier": "electron"}, "method": {"name": "r²SCAN+rVV10 supercell at one k-point, searched from several distortions in PBEsol, with the carrier's self-interaction avoided by taking its energy from an orbital of the distorted, neutral cell and its forces from a run with a twentieth of it, and corrected for the cell's size", "program": "VASP 6.6.1, with our DFT code for the permittivities, and pydefect 0.10.1 for the correction", "known_error": "In 34 cases in oxides and halides, of which only three were free holes, it agreed with measurement on whether a carrier traps itself."}, "notes": ["A starting distortion around a single atom was calculated for Sb, and for no other element.", "Only a few of the crystal's bonds and sites were distorted, so a trap elsewhere isn't ruled out.", "The values leave out spin–orbit coupling.", "The remaining notes are on the crystal's structure and ground state.", "The gap in r²SCAN+rVV10 is typically 20 to 30% too narrow, by our tests."], "caution": "The crystal's structure or ground state is in some doubt; see the notes after the results.", "structure": {"cell": {"a": 11.472, "b": 3.841, "c": 11.215}, "sites": [["Sb", "4c", 0.029, 0.25, 0.1734], ["Sb", "4c", 0.3525, 0.25, 0.9652], ["S", "4c", 0.0496, 0.25, 0.6224], ["S", "4c", 0.2048, 0.25, 0.3092], ["S", "4c", 0.376, 0.25, 0.5607]], "relaxed_in": "r²SCAN+rVV10", "starting_structure": "a measured one from the Crystallography Open Database"}, "values": {"trapping_energy_eV": 0.0}, "ground_state": {"method": "r²SCAN+rVV10", "program": "our DFT code", "energy_above_hull_meV_per_atom": 0, "magnetic_order": "none"}, "notes_on_the_results": {"notes": ["The supercell has 60 atoms, and its images lie 11.2 Å apart. In that cell, at one mean-value k-point, away from Γ, VASP relaxed four starting distortions with PBEsol, in which none bound the electron, and then the likeliest of them with r²SCAN+rVV10. In r²SCAN+rVV10, at that k-point, the undistorted cell's lowest empty orbital is 66% on Sb and 34% on S, counting only what lies within spheres about the atoms, which would miss much of it if it is s-like.", "No self-trapped electron was found. Held on and around one Sb (one with 3 S neighbours), it costs 0.21 eV more than a free electron at the conduction-band bottom, and is on the verge of spreading out. So the trapping energy is given as 0. A large polaron, wider than the cell, isn't ruled out.", "The remaining notes are on the crystal's structure and ground state.", "Only estimates put some other structures of this formula higher, so one may still be lower. They rest partly on a stored DFT result in ABINIT's r²SCAN, shifted by a fit to the scale of our DFT code's r²SCAN+rVV10, and partly on a structure that a learned potential relaxed, and DFT didn't."]}, "run_times": {"this_property": ["Our DFT code, r²SCAN single point, 2 runs (20 atoms): 10 s (20 k-points) and 14 s (90 k-points) on 4 vCPUs.", "Our DFT code, r²SCAN single point with band energies, 5 runs (20 atoms, 20 k-points): from 15 s (bands at 8 k-points) to 35 s (bands at 16 k-points) on 4 vCPUs, summing to 1.9 min.", "Our DFT code, r²SCAN DFPT Γ-point phonons, permittivity and Born charges with their ground state (20 atoms, 32 k-points, further k-points of its own for the field's response): 2.3 min on 16 vCPUs (AMD EPYC).", "Our DFT code, r²SCAN DFPT Γ-point phonons with their ground state (20 atoms, 126 k-points): 2.0 min on 16 vCPUs (AMD EPYC).", "pydefect, finite-size charge corrections: 10 s on 4 vCPUs (AMD EPYC)."]}}